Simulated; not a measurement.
{"conductor": "RuAl (CsCl type)", "boundary": "Σ3 (111)[1-10] symmetric tilt boundary", "disorientation_deg": 60.0, "guest": "Mo in place of Al", "series": ["The resistance that guests add to the Σ3 (111)[1-10] symmetric tilt boundary of RuAl (CsCl type)", "The resistance that Mo adds to conductors' grain boundaries"], "method": "Landauer transmission at zero bias between two semi-infinite perfect crystals, from plane-wave PAW DFT in our DFT code, in r²SCAN, PBEsol and LAK (the meta-GGA of Lebeda, Aschebrock and Kümmel), all on one structure. The junction's potential comes from a slab of 55 atoms, with about 15 Å or more of each crystal, k-points that span 38 Å or more, a Gaussian smearing of 0.1 eV and no search for lower electronic states. Each crystal's potential comes from a bulk run of its own. The plane waves fade out smoothly around 450 eV in r²SCAN, 360 eV in PBEsol and 570 eV in LAK. The conductance per area, G, is averaged over the electrons' energies at 300 K, with the atoms at rest, and is summed over 1,322 inequivalent k-points in r²SCAN, which the program refined. With G₁ and G₂ the perfect crystals' ballistic conductances, the specific resistance is 1/G − (1/G₁ + 1/G₂)/2, a formula that takes the arriving electrons' directions to be randomised. 1 fΩ m² is 10⁻¹⁵ Ω m². Those sizes and methods are of the cell with 6.49 guests per nm². The clean boundary has the same cutoffs, in its own repeat.", "structure_found_by": "The clean boundary is flat, ordered and at 0 K. 1,140 trials on interatomic potentials, ranked by the learned potential PET-MAD, proposed its forms, at the crystal's own composition. r²SCAN relaxed the best in a periodic bicrystal, whose boundaries are about 12 Å apart, and this is the lowest that ended soundly, or the simplest that ties with it. It was then set between two perfect crystals at r²SCAN's lattice, which were held at the offset of that bicrystal's grains, and r²SCAN relaxed the 19 Å between them again, in a slab with about 7 Å or more of each. At 1.62 guests per nm², a learned potential proposed the guest's sites, r²SCAN relaxed 2 of them, and the lowest sound one was taken. Each denser cell starts from that site in a smaller repeat, with no new search, so it needn't be the lowest form at its coverage, and whether it would form wasn't calculated. Every cell was relaxed as a bicrystal with guests at one of its two boundaries, whose grains could part and slide, and then between perfect crystals as the clean one was. The guests are an ordered array, and not a random one. The dilute guest had no moment over 0.1 μB, so no cell has spin.", "tests": "On 15 ordered grain boundaries in 11 conductors, 25 Å of each crystal in the slab changed the resistance by at most 0.5%. Relaxing a region about 10 Å thicker around each of those boundaries changed its resistance by at most 2%. As a second code, SIESTA with TBtrans repeated 200 of our smaller ordered boundaries in PBEsol, on the same structures and by the same formula. Of those, 95 had a guest, and 183 were drawn at random. It gave no result on 2 more. Our DFT code's whole resistance differed from SIESTA's by a median 1.3%, and by at most 20%. In seven null tests, in which the guest was the host's own atom in a shaken supercell, the resistance came within 1.5% of the clean boundary's, and our margin for a real change is twice that. Without the refined run, what the guests add in the main method moved by a median 0.2% of the clean boundary's resistance, and by at most 3%, in 51 cells of 19 cases. A null test at copper's coherent twin was then 3.6% off, so without that run the margin is 7% at a boundary that reflects under a tenth.", "lab_check": "We found no usable measurement of what a known amount of an impurity adds to a boundary's resistance. On elemental metals' clean boundaries this method missed its lab check, as in earlier studies, since real polycrystals resisted up to several times as much.", "the_dilute_site": {"about": "In r²SCAN, PBEsol and RPBE, on r²SCAN's structures, scaled to each method's lattice, at a fixed length and at 0 K. A negative energy favours the boundary over the guest's lowest such site in the bulk. In 20 tests, twice the area moved such an energy by about 0.04 eV on average (3 to 6% of the mean size), and by 0.2 eV at most. The lab check above isn't of these energies.", "sort": "in place of Al", "distance_from_the_boundary's_plane_A": 2.0, "segregation_energy_eV": {"r²SCAN": 0.51, "PBEsol": 0.45, "RPBE": 0.44}}, "by_coverage": [{"guests_per_nm2": 1.62, "guests'_spacing_along_their_rows_and_between_those_A": [8.4, 7.3], "doubts": ["Some of these results are doubtful; see the notes after them."], "results": {"r²SCAN": {"specific_resistance_fOhm_m2": 1.43, "conductance_per_fOhm_m2": 0.4656, "perfect_crystal's_ballistic_conductance_per_fOhm_m2": 1.39, "percent_of_channels_reflected": 66.5, "program's_estimate_of_the_k_sum's_error_in_the_conductance_percent": 0.7}, "PBEsol": {"specific_resistance_fOhm_m2": 1.4, "conductance_per_fOhm_m2": 0.4704, "perfect_crystal's_ballistic_conductance_per_fOhm_m2": 1.38, "percent_of_channels_reflected": 66.0, "program's_estimate_of_the_k_sum's_error_in_the_conductance_percent": 0.8}, "LAK": {"specific_resistance_fOhm_m2": 1.46, "conductance_per_fOhm_m2": 0.4574, "perfect_crystal's_ballistic_conductance_per_fOhm_m2": 1.39, "percent_of_channels_reflected": 67.0, "program's_estimate_of_the_k_sum's_error_in_the_conductance_percent": 0.7}}, "clean_boundary's_specific_resistance_fOhm_m2": {"r²SCAN": 1.5, "PBEsol": 1.5, "LAK": 1.53}, "added_resistance_fOhm_m2": {"r²SCAN": -0.08, "PBEsol": -0.09, "LAK": -0.06}, "added_as_percent_of_the_clean": {"r²SCAN": -5, "PBEsol": -6, "LAK": -4}, "agreement": "All 3 methods with a value have it lower the resistance, by 4% to 6%.", "in_r²SCAN": {"guest's_neighbours_within_1.25_times_its_shortest_bonds_A": {"Ru": [2.52, 2.56, 2.56, 2.56, 2.58, 2.58, 2.58], "Al": [3.02, 3.02, 3.02, 3.11, 3.11, 3.11]}, "widening_over_the_clean_boundary_A": 0.04, "grains'_slide_from_the_start_A": 0.0, "largest_change_in_a_distance_under_3.5_A_from_the_start_A": 0.02, "guest's_Bader_charge_e": 0.84}, "notes_on_the_results": {"doubts": ["In r²SCAN and PBEsol and LAK this cell or the clean one lacks the second, refined self-consistent run, so their difference is less sure."]}}, {"guests_per_nm2": 3.24, "guests'_spacing_along_their_rows_and_between_those_A": [4.2, 7.3], "doubts": ["Some of these results are doubtful; see the notes after them."], "results": {"r²SCAN": {"specific_resistance_fOhm_m2": 1.55, "conductance_per_fOhm_m2": 0.4406, "perfect_crystal's_ballistic_conductance_per_fOhm_m2": 1.39, "percent_of_channels_reflected": 68.2, "program's_estimate_of_the_k_sum's_error_in_the_conductance_percent": 0.8}, "PBEsol": {"specific_resistance_fOhm_m2": 1.48, "conductance_per_fOhm_m2": 0.4548, "perfect_crystal's_ballistic_conductance_per_fOhm_m2": 1.39, "percent_of_channels_reflected": 67.2, "program's_estimate_of_the_k_sum's_error_in_the_conductance_percent": 0.8}, "LAK": {"specific_resistance_fOhm_m2": 1.63, "conductance_per_fOhm_m2": 0.426, "perfect_crystal's_ballistic_conductance_per_fOhm_m2": 1.39, "percent_of_channels_reflected": 69.3, "program's_estimate_of_the_k_sum's_error_in_the_conductance_percent": 0.8}}, "clean_boundary's_specific_resistance_fOhm_m2": {"r²SCAN": 1.5, "PBEsol": 1.5, "LAK": 1.53}, "added_resistance_fOhm_m2": {"r²SCAN": 0.04, "PBEsol": -0.02, "LAK": 0.1}, "added_as_percent_of_the_clean": {"r²SCAN": 3, "PBEsol": -1, "LAK": 7}, "agreement": "The change is within our margin of 3% in some of the methods.", "in_r²SCAN": {"guest's_neighbours_within_1.25_times_its_shortest_bonds_A": {"Ru": [2.55, 2.56, 2.57, 2.58, 2.58, 2.59, 2.59], "Al": [3.02, 3.02, 3.04, 3.09, 3.09, 3.13]}, "widening_over_the_clean_boundary_A": 0.09, "grains'_slide_from_the_start_A": 0.01, "largest_change_in_a_distance_under_3.5_A_from_the_start_A": 0.11, "guest's_Bader_charge_e": 0.84}, "notes_on_the_results": {"doubts": ["The methods differ by more than twofold on what the guest adds, so its size is unsettled.", "In r²SCAN and PBEsol and LAK this cell or the clean one lacks the second, refined self-consistent run, so their difference is less sure."]}}, {"guests_per_nm2": 6.49, "guests'_spacing_along_their_rows_and_between_those_A": [4.2, 3.7], "doubts": ["Some of these results are doubtful; see the notes after them."], "results": {"r²SCAN": {"specific_resistance_fOhm_m2": 2.62, "conductance_per_fOhm_m2": 0.2993, "perfect_crystal's_ballistic_conductance_per_fOhm_m2": 1.39, "percent_of_channels_reflected": 78.4, "program's_estimate_of_the_k_sum's_error_in_the_conductance_percent": 0.7}, "PBEsol": {"specific_resistance_fOhm_m2": 2.36, "conductance_per_fOhm_m2": 0.3248, "perfect_crystal's_ballistic_conductance_per_fOhm_m2": 1.39, "percent_of_channels_reflected": 76.6, "program's_estimate_of_the_k_sum's_error_in_the_conductance_percent": 0.8}, "LAK": {"specific_resistance_fOhm_m2": 2.93, "conductance_per_fOhm_m2": 0.2738, "perfect_crystal's_ballistic_conductance_per_fOhm_m2": 1.39, "percent_of_channels_reflected": 80.3, "program's_estimate_of_the_k_sum's_error_in_the_conductance_percent": 0.7}}, "clean_boundary's_specific_resistance_fOhm_m2": {"r²SCAN": 1.5, "PBEsol": 1.5, "LAK": 1.53}, "added_resistance_fOhm_m2": {"r²SCAN": 1.12, "PBEsol": 0.86, "LAK": 1.4}, "added_as_percent_of_the_clean": {"r²SCAN": 74, "PBEsol": 57, "LAK": 92}, "agreement": "All 3 methods with a value have it raise the resistance, by 57% to 92%.", "in_r²SCAN": {"guest's_neighbours_within_1.25_times_its_shortest_bonds_A": {"Ru": [2.56, 2.56, 2.56, 2.57, 2.59, 2.59, 2.59], "Al": [3.07, 3.07, 3.07, 3.12, 3.12, 3.12]}, "widening_over_the_clean_boundary_A": 0.13, "grains'_slide_from_the_start_A": 0.01, "largest_change_in_a_distance_under_3.5_A_from_the_start_A": 0.23, "guest's_Bader_charge_e": 0.81}, "notes_on_the_results": {"doubts": ["In r²SCAN and PBEsol and LAK this cell or the clean one lacks the second, refined self-consistent run, so their difference is less sure."]}}], "the_boundary": {"about": "In r²SCAN, for the clean boundary in the periodic bicrystal. A bond joins unlike atoms within 3.23 Å. An atom is disturbed if its neighbours lie, as a root mean square, over a tenth of the shortest bond from their places in either grain.", "lattice_constants_A": [2.983, 2.983, 2.983], "energy_J_m2": 1.557, "excess_volume_A3_per_A2": 0.43, "repeat's_area_A2": 15.4, "the_boundary's_plane_is": "a mirror", "disturbed_atoms_per_nm2": 32.4, "net_bonds_missing_per_nm2": 13.0, "shortest_distances_A": {"bicrystal": {"Al–Al": 2.92, "Al–Ru": 2.49, "Ru–Ru": 2.32}, "bulk": {"Al–Al": 2.98, "Al–Ru": 2.58, "Ru–Ru": 2.98}}}, "structure_at_6.49_guests_per_nm2": {"guest's_place_among_the_atoms_between_counted_from_0": 8, "repeat_in_the_plane_A": [[4.2186, 0.0, 0.0], [2.1093, 3.6535, 0.0]], "lower_crystal": {"fills_the_heights_below_A": 3.205, "vectors_A": [[-2.1093, 3.6535, 0.0], [-4.2186, 0.0, 0.0], [-2.1093, 1.2178, 1.7223]], "atoms_A": [["Ru", 2.108, 0.001, 6.219], ["Al", 2.108, 0.001, 8.802]]}, "atoms_between_A": [["Al", 2.108, 0.001, 3.636], ["Ru", 2.108, 2.436, 4.493], ["Al", 4.217, 1.218, 5.366], ["Ru", 2.108, 0.0, 6.232], ["Al", 2.107, 2.436, 7.07], ["Ru", 4.217, 1.218, 8.04], ["Al", 2.107, 0.0, 8.75], ["Ru", 2.107, 2.436, 9.725], ["Mo", 4.216, 1.218, 10.615], ["Ru", 2.107, 0.0, 11.398], ["Al", 2.108, 2.435, 12.559], ["Ru", 2.108, -0.001, 13.763], ["Al", 4.218, 1.217, 14.552], ["Ru", 2.108, 2.434, 15.225], ["Al", 2.109, -0.002, 16.355], ["Ru", 4.218, 1.216, 17.092], ["Al", 2.109, 2.434, 17.943], ["Ru", 2.11, -0.002, 18.857], ["Al", 4.219, 1.216, 19.683], ["Ru", 2.11, 2.434, 20.56], ["Al", 2.111, -0.002, 21.432]], "upper_crystal": {"fills_the_heights_above_A": 21.852, "vectors_A": [[2.1093, -3.6535, 0.0], [4.2186, 0.0, 0.0], [2.1093, -1.2178, 1.7223]], "atoms_A": [["Ru", 2.111, -0.002, 18.838], ["Al", 2.111, -0.002, 21.421]]}}, "notes_on_the_results": {"doubts": ["In r²SCAN the guest hardly binds to this boundary, if at all, so it wouldn't gather there. Its site lies 2.0 Å from the plane."]}, "run_times": ["r²SCAN relaxation between two leads, in our DFT code, 2 runs (37 atoms): 12 to 152 s each on 16 vCPUs (AMD EPYC, Intel Xeon).", "r²SCAN relaxation of a bicrystal and its third vector, in our DFT code, 2 runs (112 atoms): 30 to 363 s each on 32 vCPUs (Intel Xeon).", "r²SCAN relaxation between two leads, in our DFT code, 2 runs (74 to 148 atoms): 161 to 255 s each on 32 vCPUs (Intel Xeon).", "r²SCAN transmission in our DFT code, 2 runs (110 to 220 atoms): 1,659 to 5,161 s each on 32 vCPUs (Intel Xeon).", "PBEsol transmission in our DFT code, 2 runs (110 to 220 atoms): 792 to 3,008 s each on 32 vCPUs (AMD EPYC, Intel Xeon).", "LAK transmission in our DFT code, 2 runs (110 to 220 atoms): 984 to 7,679 s each on 32 vCPUs (AMD EPYC, Intel Xeon).", "r²SCAN transmission in our DFT code, 2 runs (55 atoms): 186 to 1,870 s each on 16 vCPUs (Intel Xeon).", "PBEsol transmission in our DFT code, 2 runs (55 atoms): 139 to 2,963 s each on 16 vCPUs (Intel Xeon, Intel Xeon 6975P-C).", "LAK transmission in our DFT code, 2 runs (55 atoms): 338 to 2,182 s each on 16 vCPUs (Intel Xeon).", "r²SCAN relaxation of a bicrystal and its third vector, in our DFT code, 4 runs (28 to 56 atoms): 13 to 52 s each on 16 vCPUs (AMD EPYC, Intel Xeon)."]}